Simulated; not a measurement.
{"material": "TiGe₂ on InAs(001)", "family": "semiconductors under one contact", "design": {"semiconductor": "InAs", "face": "(001)", "contact": "TiGe2"}, "name": "TiGe₂ on InAs(001)", "semiconductor": "InAs", "semiconductor_face": "(001)", "contact": "TiGe2", "contact_structure": "C54", "contact_space_group": "Fddd", "spin": "none, so any magnetic order is left out", "terminating_element": null, "segregated_element": null, "method": "Periodic cells of alternating semiconductor and contact, each with two interfaces and its own orientation of the contact, which takes the strain. The learned potential PET-MAD chose each cell's endings and arrangement. Our DFT code then relaxed all but the semiconductor's middle in r²SCAN (PAW, 480 eV). A barrier joins r²SCAN's Fermi level to the bulk's HSE06 band edges through the electrostatic potential in that middle, with spin–orbit coupling in the valence edge. It and the interface energy are means of the cell's two interfaces. The interface energy is against the bulk semiconductor and the strained contact, whose strain energy is the learned potential's, at the chemical potentials given, which are in the middle of any range that is left free, and against the pure element for any added atoms. That with no reservoir has each cell at the potentials that favour it least, of those that the two crystals allow. A relaxation has settled once its forces are under 0.12 eV/Å and the next step promises under 0.03 eV, or once they are under 0.35 eV/Å and two steps have gained under 0.03 eV.", "check_against_measurements": {"summary": "The calculated electron barriers were compared with 84 published values, for cleanly laid metals and a few silicides on 16 semiconductors, and their difference between two semiconductors under one contact was 0.42 eV off (root mean square), or 0.38 eV without two partly finished cases. Diamond, SiC, GaN and ZnO were then set aside, as their barriers had been 0.6 to 1.2 eV off in separate checks of changing the contact, and on the other eleven it was 0.30 eV off, against 0.58 eV for predicting none, with barriers that were 0.16 eV too low on average, and nearly 0.4 eV on ZnS, ZnTe and CdTe. The difference between two contacts on one III–V crystal was worse than predicting none, and so was that between two nitrides or other such compounds on Si or Ge. On Ge, counting a later comparison, six of the seven contacts that were calculated under 0.35 eV measure 0.49 to 0.60. The ordered alloys, InAs, GaSb, AlSb, AlP, BP, BAs, BeTe, CdSe, the polar faces of CdS, compound contacts on any of these but Si and Ge, hole barriers, interface energies and the effect of changing the face are unchecked.", "properties": {"electron barrier": {"bar": "missed, with an error in a change of 0.42 eV, against a bar of 0.40 and 1.50 for predicting no change, once two partly finished cases are counted", "least_change_taken_as_resolved": "0.45 eV"}}, "failed": {"a barrier's change between two contacts on one III–V crystal": "an error in a change of 0.22 eV, against a bar of 0.40 and 0.17 for predicting no change", "a barrier's change between two nitrides or other such compounds on Si or Ge": "an error in a change of 0.36 eV, against a bar of 0.40 and 0.26 for predicting no change"}}, "notes": ["arsenic's chemical potential is against its layers as r²SCAN relaxed them, which lie much further apart than in grey arsenic", "every interface is clean and at 0 K; the search lets the outer 3 to 4 Å of each crystal mix, which for a reactive metal can take up most or all of the contact, as that may be only 11 Å thick", "the search is short and can miss the lowest arrangement, and the barriers have no image lowering or band bending", "the k-mesh is shifted to leave out the zone's centre, so states at a band's very edge aren't sampled; a negative barrier means that the Fermi level lies in the band, and its size is rough", "VASP supplied the band edges' small steps from the k-mesh to the true extrema, and the spin–orbit shift"], "caution": "Some of these results are doubtful; see the notes after them.", "electron_barrier_eV": -0.55, "hole_barrier_eV": 0.8, "hse06_band_gap_eV": 0.25, "interface_energy_J_per_m2": 0.89, "interface_energy_with_no_reservoir_J_per_m2": 1.4, "values_are": "means over the cells", "cells_without_a_result": 0, "barrier_standard_error_eV": 0.11, "barrier_standard_error_is": "from the difference between a cell's two interfaces", "chemical_potentials_against_the_elements_eV": {"In": -0.39, "As": -0.39, "Ti": -0.6, "Ge": -0.3}, "cells": [{"contact_face": "(100)", "contact_strains_percent": [0.2, -1.2], "area_angstrom2": 37.3, "formula": "As18Ge17In17Ti12", "electron_barrier_eV": -0.59, "hole_barrier_eV": 0.84, "interface_energy_J_per_m2": 0.79, "k_mesh": [4, 4, 1], "largest_force_eV_per_angstrom": 0.035, "relaxation_settled": true, "thickest_mixed_layer_angstrom": 0.2, "contact_atoms": 29, "contact_atoms_over_3.6_angstrom_from_the_semiconductors": 17, "structure_from_the_learned_potential": {"lattice_angstrom": [[4.319, 4.319, 0.0], [-4.319, 4.319, 0.0], [2.052, -1.32, 38.828]], "species": ["Ti", "Ge", "Ge", "Ge", "Ti", "Ge", "Ge", "Ti", "Ti", "As", "Ti", "As", "In", "In", "As", "As", "In", "In", "As", "As", "In", "In", "As", "As", "In", "In", "As", "As", "In", "In", "As", "As", "In", "In", "As", "As", "In", "In", "As", "As", "In", "In", "As", "As", "In", "Ti", "Ti", "Ge", "Ge", "Ge", "Ge", "Ti", "Ge", "Ti", "Ge", "Ge", "Ti", "Ge", "Ge", "Ti", "Ge", "Ge", "Ti", "Ge"], "cartesian_positions_angstrom": [[-2.074, 5.804, -17.015], [0.71, 5.795, -16.918], [-0.512, 1.556, -16.783], [1.693, 3.688, -15.823], [0.13, 7.986, -15.706], [-1.539, 3.669, -15.521], [-1.089, 6.144, -14.383], [2.014, 5.737, -14.353], [0.38, 2.3, -14.076], [3.932, 4.305, -13.18], [-2.208, 4.32, -12.929], [0.285, 4.587, -12.831], [1.943, 2.5, -11.538], [2.262, 6.218, -11.485], [-2.185, 4.345, -10.14], [2.206, 4.331, -9.72], [-0.101, 4.322, -8.431], [-4.188, 4.296, -8.365], [0.001, 2.164, -6.898], [0.0, 6.455, -6.881], [-2.16, 2.16, -5.344], [2.16, 2.16, -5.344], [-2.16, 4.319, -3.818], [2.16, 4.319, -3.818], [4.319, 4.319, -2.29], [0.0, 4.319, -2.29], [0.0, 2.16, -0.764], [0.0, 6.478, -0.764], [-2.16, 2.16, 0.764], [2.16, 2.16, 0.764], [-2.16, 4.319, 2.29], [2.16, 4.319, 2.29], [4.319, 4.319, 3.818], [0.0, 4.319, 3.818], [0.0, 2.16, 5.344], [0.0, 6.478, 5.344], [2.158, 6.477, 6.862], [-2.159, 6.487, 6.842], [-2.111, 4.337, 8.391], [2.107, 4.306, 8.405], [0.004, 0.009, 9.797], [-0.011, 4.326, 10.01], [0.189, 6.604, 11.478], [-0.187, 2.029, 11.526], [2.166, 2.32, 12.642], [-2.164, 2.328, 13.11], [0.004, 0.212, 14.198], [1.594, 4.482, 14.261], [-1.582, 4.499, 14.276], [0.561, 6.639, 15.354], [-0.567, 2.379, 15.377], [2.162, 2.344, 15.619], [2.857, 4.571, 16.728], [-0.01, 4.512, 16.763], [-2.871, 4.443, 16.73], [-0.696, 6.695, 18.039], [-2.159, 2.351, 18.031], [0.69, 2.326, 18.034], [-1.479, 4.508, 19.328], [0.009, 0.191, 19.376], [1.465, 4.511, 19.306], [-0.698, 2.318, 20.626], [2.13, 2.347, 20.598], [0.717, 6.689, 20.63]]}, "structure_relaxed_in_r2scan": {"lattice_angstrom": [[4.319, 4.319, 0.0], [-4.319, 4.319, 0.0], [2.09, -1.365, 38.749]], "species": ["Ti", "Ge", "Ge", "Ge", "Ti", "Ge", "Ge", "Ti", "Ti", "As", "Ti", "As", "In", "In", "As", "As", "In", "In", "As", "As", "In", "In", "As", "As", "In", "In", "As", "As", "In", "In", "As", "As", "In", "In", "As", "As", "In", "In", "As", "As", "In", "In", "As", "As", "In", "Ti", "Ti", "Ge", "Ge", "Ge", "Ge", "Ti", "Ge", "Ti", "Ge", "Ge", "Ti", "Ge", "Ge", "Ti", "Ge", "Ge", "Ti", "Ge"], "cartesian_positions_angstrom": [[-2.072, 5.808, -16.973], [0.74, 5.852, -16.938], [-0.52, 1.545, -16.829], [1.649, 3.717, -15.857], [0.082, 7.996, -15.668], [-1.568, 3.641, -15.544], [-1.07, 6.088, -14.449], [1.997, 5.735, -14.313], [0.43, 2.338, -14.108], [3.932, 4.352, -13.18], [-2.208, 4.312, -12.935], [0.284, 4.561, -12.807], [2.023, 2.473, -11.576], [2.197, 6.253, -11.481], [-2.165, 4.366, -10.09], [2.203, 4.322, -9.737], [-0.079, 4.322, -8.418], [-4.196, 4.296, -8.37], [0.0, 2.161, -6.877], [0.001, 6.459, -6.859], [-2.16, 2.16, -5.344], [2.16, 2.16, -5.344], [-2.16, 4.319, -3.818], [2.16, 4.319, -3.818], [4.319, 4.319, -2.29], [0.0, 4.319, -2.29], [0.0, 2.16, -0.764], [0.0, 6.478, -0.764], [-2.16, 2.16, 0.764], [2.16, 2.16, 0.764], [-2.16, 4.319, 2.29], [2.16, 4.319, 2.29], [4.319, 4.319, 3.818], [0.0, 4.319, 3.818], [0.0, 2.16, 5.344], [0.0, 6.478, 5.344], [2.158, 6.497, 6.875], [-2.159, 6.5, 6.858], [-2.127, 4.356, 8.384], [2.118, 4.329, 8.392], [-0.002, 0.036, 9.828], [-0.01, 4.36, 10.004], [0.152, 6.618, 11.484], [-0.156, 2.098, 11.5], [2.16, 2.301, 12.724], [-2.159, 2.305, 13.093], [0.013, 0.176, 14.253], [1.615, 4.47, 14.284], [-1.607, 4.477, 14.31], [0.606, 6.632, 15.404], [-0.61, 2.336, 15.405], [2.158, 2.325, 15.644], [2.897, 4.531, 16.753], [0.013, 4.485, 16.723], [-2.881, 4.434, 16.765], [-0.693, 6.653, 18.033], [-2.148, 2.323, 18.005], [0.71, 2.319, 18.03], [-1.47, 4.49, 19.298], [0.015, 0.172, 19.333], [1.483, 4.481, 19.288], [-0.7, 2.315, 20.547], [2.134, 2.32, 20.582], [0.717, 6.653, 20.551]]}}, {"contact_face": "(113)", "contact_strains_percent": [-1.1, -3.8], "area_angstrom2": 74.6, "formula": "As37Ge43In32Ti26", "electron_barrier_eV": -0.52, "hole_barrier_eV": 0.76, "interface_energy_J_per_m2": 0.98, "rough_electron_barriers_at_the_semiconductors_upper_and_lower_faces_from_the_field_in_its_middle_eV": [-0.73, -0.3], "k_mesh": [4, 4, 1], "largest_force_eV_per_angstrom": 0.119, "relaxation_settled": true, "thickest_mixed_layer_angstrom": 1.6, "contact_atoms": 69, "contact_atoms_over_3.6_angstrom_from_the_semiconductors": 41, "structure_from_the_learned_potential": {"lattice_angstrom": [[-8.638, 0.0, 0.0], [-4.319, -8.638, 0.0], [-3.428, -4.011, 40.13]], "species": ["Ti", "Ti", "Ti", "Ti", "Ge", "Ge", "Ge", "Ge", "Ge", "Ge", "Ge", "Ti", "Ti", "Ge", "Ti", "Ti", "As", "Ge", "As", "As", "As", "Ti", "In", "In", "In", "In", "As", "As", "As", "As", "In", "In", "In", "In", "As", "As", "As", "As", "In", "In", "In", "In", "As", "As", "As", "As", "In", "In", "In", "In", "As", "As", "As", "As", "In", "In", "In", "In", "As", "As", "As", "As", "In", "In", "In", "In", "As", "As", "As", "As", "In", "In", "In", "In", "As", "As", "As", "As", "In", "In", "In", "In", "Ti", "As", "As", "As", "As", "As", "Ge", "Ge", "Ti", "Ti", "Ti", "Ti", "Ge", "Ge", "Ge", "Ge", "Ge", "Ge", "Ge", "Ge", "Ti", "Ti", "Ti", "Ti", "Ge", "Ge", "Ge", "Ge", "Ge", "Ge", "Ge", "Ge", "Ti", "Ti", "Ti", "Ti", "Ge", "Ge", "Ge", "Ge", "Ge", "Ge", "Ge", "Ge", "Ti", "Ti", "Ti", "Ti", "Ge", "Ge", "Ge", "Ge", "Ge", "Ge", "Ge", "Ge"], "cartesian_positions_angstrom": [[-9.708, -6.938, -17.388], [-3.23, -2.645, -17.319], [-7.538, -0.633, -16.734], [-5.376, -4.948, -16.728], [-7.482, -8.62, -16.619], [-9.728, -4.233, -16.483], [-5.362, -2.261, -15.9], [-11.807, -6.55, -15.774], [-7.621, -5.96, -15.69], [-0.834, -1.536, -15.19], [-9.785, -8.341, -15.155], [-7.495, -3.369, -14.991], [-5.494, -7.503, -14.95], [-3.198, -3.949, -14.794], [-3.272, -1.17, -14.406], [-9.715, -5.654, -14.261], [-5.5, -4.861, -14.152], [-11.992, -8.382, -13.782], [-7.562, -7.33, -13.329], [-9.156, -3.137, -13.072], [-4.537, -2.23, -12.586], [-9.687, -8.44, -12.521], [-11.395, -6.163, -11.768], [-6.966, -2.356, -11.455], [-5.643, -6.428, -11.51], [-2.276, -2.218, -11.154], [-10.796, -8.554, -10.151], [-6.568, -4.439, -9.92], [-6.374, -8.554, -9.958], [-2.256, -4.415, -9.788], [-8.628, -8.629, -8.493], [-12.91, -8.632, -8.387], [-8.687, -4.39, -8.355], [-4.435, -4.268, -8.341], [-4.318, -6.471, -6.875], [-8.646, -6.539, -6.87], [-8.614, -2.179, -6.896], [-4.333, -2.102, -6.883], [-6.478, -2.16, -5.344], [-2.16, -2.16, -5.344], [-6.478, -6.478, -5.344], [-10.797, -6.478, -5.344], [-6.478, 0.0, -3.818], [-2.16, 0.0, -3.818], [-6.478, -4.319, -3.818], [-2.16, -4.319, -3.818], [-4.319, -4.319, -2.29], [-8.638, -4.319, -2.29], [-8.638, 0.0, -2.29], [-4.319, 0.0, -2.29], [-4.319, -2.16, -0.764], [-8.638, -2.16, -0.764], [-4.319, -6.478, -0.764], [-8.638, -6.478, -0.764], [-10.797, -6.478, 0.764], [-6.478, -6.478, 0.764], [-6.478, -2.16, 0.764], [-2.16, -2.16, 0.764], [-2.16, -4.319, 2.29], [-6.478, -4.319, 2.29], [-6.478, 0.0, 2.29], [-2.16, 0.0, 2.29], [-4.319, 0.0, 3.818], [0.0, 0.0, 3.818], [-4.319, -4.319, 3.818], [-8.638, -4.319, 3.818], [-8.638, -6.478, 5.344], [-4.319, -6.478, 5.344], [-4.319, -2.16, 5.344], [-8.638, -2.16, 5.344], [-2.172, -2.208, 6.825], [-6.466, -2.057, 6.836], [-10.791, -6.548, 6.902], [-6.486, -6.416, 6.829], [-6.43, -4.217, 8.3], [-2.254, 0.004, 8.303], [-10.738, -4.347, 8.416], [-6.506, -0.058, 8.649], [-8.56, -3.99, 9.844], [-4.282, -4.392, 9.846], [-4.606, -8.549, 9.975], [-8.459, -8.208, 10.102], [-6.548, -0.98, 11.308], [-7.757, -5.873, 11.524], [-5.304, -6.219, 11.592], [-4.614, -2.639, 11.789], [-8.788, -2.19, 11.905], [-10.792, -7.145, 12.185], [-10.857, -4.596, 12.78], [-4.281, -0.233, 12.793], [-4.37, -8.28, 12.967], [-6.61, -3.873, 13.032], [-2.288, -1.943, 13.564], [-8.824, -6.242, 13.785], [-4.443, -5.52, 13.874], [-6.565, -1.217, 13.897], [-6.653, -7.894, 14.243], [-8.827, -3.591, 14.355], [-4.459, -2.956, 14.622], [-10.968, -7.268, 14.734], [-6.65, -5.283, 15.228], [-8.812, -0.923, 15.236], [-2.328, -4.625, 15.482], [-4.488, -0.292, 15.497], [-6.622, -2.619, 16.083], [-4.473, -6.922, 16.114], [-8.801, -6.28, 16.332], [-2.33, -1.96, 16.236], [-10.95, -8.638, 16.952], [-4.485, -4.283, 16.894], [-8.812, -3.61, 17.042], [-6.659, -7.956, 17.019], [-10.975, -5.933, 17.723], [-4.46, -1.633, 17.717], [-8.821, -0.978, 17.864], [-6.645, -5.304, 17.885], [-8.789, -7.617, 18.547], [-2.316, -3.29, 18.525], [-6.637, -2.669, 18.693], [-4.499, -6.986, 18.72], [-8.799, -4.953, 19.322], [-2.315, -0.624, 19.33], [-10.96, -8.606, 19.561], [-4.466, -4.32, 19.598], [-8.781, -2.275, 20.124], [-6.618, -6.593, 20.173], [-10.966, -5.962, 20.324], [-4.484, -1.646, 20.339], [-6.652, -3.954, 20.937], [-4.48, -8.279, 20.983], [-8.786, -7.644, 21.152], [-2.294, -3.311, 21.156], [-6.638, -1.333, 21.775], [-4.442, -5.645, 21.88], [-8.806, -4.984, 21.978], [-2.306, -0.656, 22.028], [-10.953, -7.299, 22.578], [-4.417, -2.958, 22.6]]}, "structure_relaxed_in_r2scan": {"lattice_angstrom": [[-8.638, 0.0, 0.0], [-4.319, -8.638, 0.0], [-3.472, -3.998, 40.15]], "species": ["Ti", "Ti", "Ti", "Ti", "Ge", "Ge", "Ge", "Ge", "Ge", "Ge", "Ge", "Ti", "Ti", "Ge", "Ti", "Ti", "As", "Ge", "As", "As", "As", "Ti", "In", "In", "In", "In", "As", "As", "As", "As", "In", "In", "In", "In", "As", "As", "As", "As", "In", "In", "In", "In", "As", "As", "As", "As", "In", "In", "In", "In", "As", "As", "As", "As", "In", "In", "In", "In", "As", "As", "As", "As", "In", "In", "In", "In", "As", "As", "As", "As", "In", "In", "In", "In", "As", "As", "As", "As", "In", "In", "In", "In", "Ti", "As", "As", "As", "As", "As", "Ge", "Ge", "Ti", "Ti", "Ti", "Ti", "Ge", "Ge", "Ge", "Ge", "Ge", "Ge", "Ge", "Ge", "Ti", "Ti", "Ti", "Ti", "Ge", "Ge", "Ge", "Ge", "Ge", "Ge", "Ge", "Ge", "Ti", "Ti", "Ti", "Ti", "Ge", "Ge", "Ge", "Ge", "Ge", "Ge", "Ge", "Ge", "Ti", "Ti", "Ti", "Ti", "Ge", "Ge", "Ge", "Ge", "Ge", "Ge", "Ge", "Ge"], "cartesian_positions_angstrom": [[-9.668, -6.915, -17.359], [-3.227, -2.641, -17.255], [-7.542, -0.636, -16.716], [-5.339, -4.928, -16.701], [-7.474, -8.605, -16.611], [-9.732, -4.226, -16.506], [-5.407, -2.236, -15.897], [-11.825, -6.55, -15.795], [-7.593, -5.919, -15.66], [-0.858, -1.518, -15.181], [-9.752, -8.312, -15.159], [-7.529, -3.341, -14.964], [-5.502, -7.507, -14.93], [-3.197, -3.996, -14.85], [-3.273, -1.143, -14.399], [-9.719, -5.634, -14.283], [-5.54, -4.827, -14.134], [-12.004, -8.35, -13.799], [-7.573, -7.331, -13.326], [-9.164, -3.158, -13.048], [-4.531, -2.265, -12.615], [-9.687, -8.432, -12.578], [-11.346, -6.12, -11.754], [-6.954, -2.332, -11.479], [-5.568, -6.433, -11.553], [-2.27, -2.227, -11.175], [-10.791, -8.562, -10.129], [-6.583, -4.448, -9.948], [-6.393, -8.556, -9.974], [-2.255, -4.401, -9.752], [-8.629, -8.643, -8.514], [-12.921, -8.644, -8.417], [-8.672, -4.388, -8.357], [-4.462, -4.272, -8.359], [-4.323, -6.479, -6.868], [-8.644, -6.547, -6.859], [-8.618, -2.174, -6.876], [-4.335, -2.108, -6.868], [-6.478, -2.16, -5.344], [-2.16, -2.16, -5.344], [-6.478, -6.478, -5.344], [-10.797, -6.478, -5.344], [-6.478, 0.0, -3.818], [-2.16, 0.0, -3.818], [-6.478, -4.319, -3.818], [-2.16, -4.319, -3.818], [-4.319, -4.319, -2.29], [-8.638, -4.319, -2.29], [-8.638, 0.0, -2.29], [-4.319, 0.0, -2.29], [-4.319, -2.16, -0.764], [-8.638, -2.16, -0.764], [-4.319, -6.478, -0.764], [-8.638, -6.478, -0.764], [-10.797, -6.478, 0.764], [-6.478, -6.478, 0.764], [-6.478, -2.16, 0.764], [-2.16, -2.16, 0.764], [-2.16, -4.319, 2.29], [-6.478, -4.319, 2.29], [-6.478, 0.0, 2.29], [-2.16, 0.0, 2.29], [-4.319, 0.0, 3.818], [0.0, 0.0, 3.818], [-4.319, -4.319, 3.818], [-8.638, -4.319, 3.818], [-8.638, -6.478, 5.344], [-4.319, -6.478, 5.344], [-4.319, -2.16, 5.344], [-8.638, -2.16, 5.344], [-2.169, -2.227, 6.856], [-6.473, -2.059, 6.839], [-10.788, -6.541, 6.922], [-6.485, -6.442, 6.842], [-6.422, -4.228, 8.278], [-2.26, -0.01, 8.312], [-10.727, -4.358, 8.454], [-6.532, -0.06, 8.561], [-8.512, -3.979, 9.88], [-4.307, -4.391, 9.866], [-4.577, -8.603, 9.956], [-8.509, -8.283, 10.092], [-6.537, -1.029, 11.362], [-7.737, -5.898, 11.518], [-5.31, -6.296, 11.539], [-4.56, -2.659, 11.8], [-8.808, -2.142, 11.899], [-10.758, -7.122, 12.116], [-10.888, -4.541, 12.86], [-4.323, -0.155, 12.82], [-4.334, -8.28, 12.988], [-6.598, -3.846, 13.038], [-2.289, -1.902, 13.535], [-8.8, -6.245, 13.801], [-4.452, -5.532, 13.853], [-6.53, -1.22, 13.894], [-6.614, -7.91, 14.274], [-8.818, -3.603, 14.36], [-4.416, -2.936, 14.646], [-10.954, -7.244, 14.706], [-6.642, -5.287, 15.228], [-8.782, -0.925, 15.249], [-2.308, -4.626, 15.519], [-4.467, -0.296, 15.511], [-6.606, -2.627, 16.092], [-4.456, -6.927, 16.112], [-8.793, -6.296, 16.35], [-2.301, -1.95, 16.251], [-10.944, -8.628, 16.928], [-4.475, -4.276, 16.901], [-8.788, -3.633, 17.069], [-6.639, -7.954, 17.049], [-10.958, -5.951, 17.752], [-4.448, -1.62, 17.746], [-8.811, -0.976, 17.875], [-6.635, -5.284, 17.906], [-8.775, -7.621, 18.584], [-2.313, -3.301, 18.538], [-6.64, -2.648, 18.714], [-4.514, -6.965, 18.743], [-8.792, -4.952, 19.354], [-2.315, -0.614, 19.354], [-10.974, -8.598, 19.55], [-4.479, -4.32, 19.593], [-8.78, -2.274, 20.152], [-6.63, -6.602, 20.204], [-10.973, -5.945, 20.353], [-4.492, -1.628, 20.364], [-6.659, -3.941, 20.97], [-4.492, -8.272, 21.004], [-8.832, -7.621, 21.188], [-2.319, -3.313, 21.18], [-6.656, -1.299, 21.784], [-4.496, -5.606, 21.902], [-8.825, -4.97, 22.012], [-2.347, -0.657, 22.008], [-11.001, -7.291, 22.605], [-4.449, -2.958, 22.634]]}}], "notes_on_the_results": {"notes": ["in cell 2 the two interfaces together are rich in the semiconductor's anions, as the search could choose among a face's endings and add atoms; a real contact with fewer to draw on could have another barrier", "at electron barriers under 0.11 eV the Fermi level is inside r²SCAN's own conduction band, whose electrons may hold the barrier up", "in 1 of its 2 cells the two crystals have mixed, so the interface isn't abrupt: the barrier there is that of the mixed layer found, and not of the contact's own crystal and face, and the interface energy includes the heat of that reaction, as far as this thin cell and short search let it go", "the search could add or remove atoms at the chemical potentials given, as if from a reservoir, and the interface energy includes what that gained; had the two crystals been their only source, with pure elements left over, the same cells would give 1.40 J/m², or less if those elements reacted in turn"]}, "run_times": ["structure search with the learned potential PET-MAD, 3 runs (64 to 138 atoms): 438 to 934 s each on 16 vCPUs (AMD EPYC).", "r²SCAN relaxation in our DFT code, 2 runs (64 to 138 atoms): 44 to 144 s each on 16 vCPUs (AMD EPYC).", "r²SCAN single point in our DFT code (64 atoms): 164 s on 16 vCPUs (AMD EPYC).", "r²SCAN single point in our DFT code (138 atoms): 122 s on 60 vCPUs (AMD EPYC)."]}